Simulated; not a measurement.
{"formula": "RbLa2Br7", "space_group": "Cmmm", "property": "orbital make-up of the electronic states", "method": {"name": "r²SCAN+rVV10, with Löwdin's projections of the states", "program": "our DFT code", "known_error": "In our tests on 61 crystals, our DFT code and VASP agreed within 0.05 eV on a centre and 1 point on a share nine times in ten, but another choice of orbitals often changes a share by 10 to 60% of itself, and typically moves a centre by 0.1 eV, or by 0.3 for an early metal's d and 0.7 for a metal's p."}, "notes": ["Our DFT code projects the states on free atoms' orbitals, made orthogonal by Löwdin's method, and our own script averages over energy, so counts and shares are approximate.", "A shell's centre is the mean energy of the middle 80% of its filled states, over all its element's atoms, and its marks are the means around their 10% and 90% points. Its count includes its share of the bonds, so a formally empty shell has one too.", "Energies are from the valence-band top, and states are counted down to −12 eV, or −17 for Rb 4p, La 5d and Br 4p. A shell may have gaps between its marks, so its centre is a mean and needn't be a level. Weight in a distant band can pull a mark far out, and the centre too.", "The shares of the highest filled and the lowest empty state are means over any states that are degenerate with them. Those within 0.3 eV can differ, since a flatter band nearby can outweigh that state.", "The rest of the states lies in shells that aren't named, such as most elements' outer s, or in no orbital, as between the atoms. Most metals' empty p shells aren't projected on, so their neighbours' counts and shares take in part of that weight.", "The d shell of La is wide enough to take in part of the neighbours' states, so its weight in the filled states can be too high.", "The f shell of La is empty in the free atom, so its count is mixed in from other states, and its weight in the filled states depends much on the projection.", "r²SCAN puts the empty f levels of La too low, so their share of the lowest empty states can be too high.", "These states are calculated without spin–orbit coupling, which would split Br 4p and Rb 4p.", "The remaining notes are on the crystal's structure and ground state.", "The gap of a halide in r²SCAN+rVV10 is typically 25 to 35% too narrow, by our tests."], "structure": {"cell": {"a": 9.3, "b": 14.735, "c": 5.805}, "sites": [["Rb", "2a", 0, 0, 0], ["La", "4j", 0, 0.3004, 0.5], ["Br", "2c", 0.5, 0, 0.5], ["Br", "4i", 0, 0.2763, 0], ["Br", "8q", 0.1887, 0.134, 0.5]], "relaxed_in": "r²SCAN+rVV10", "starting_structure": "a calculated one from the Alexandria database"}, "values": {"filled_shells": {"Rb 4p": {"electrons_per_atom": 6.0, "centre_eV": -10.11, "lower_mark_eV": -10.2, "upper_mark_eV": -10.1}, "La 5d": {"electrons_per_atom": 1.6, "centre_eV": null, "lower_mark_eV": null, "upper_mark_eV": -1.3}, "La 4f": {"electrons_per_atom": 0.2, "centre_eV": -1.42, "lower_mark_eV": -2.3, "upper_mark_eV": -0.6}, "Br 4p": {"electrons_per_atom": 5.4, "centre_eV": -1.67, "lower_mark_eV": -2.8, "upper_mark_eV": -0.7}}, "shares_within_0.3_eV_of_the_valence_band_top_percent": {"Br 4p": 94, "La 5d": 3, "La 4f": 2, "the rest": 2}, "shares_within_0.3_eV_of_the_conduction_band_bottom_percent": {"La 4f": 94, "La 5d": 4, "Br 4p": 1, "the rest": 1}, "shares_of_the_highest_filled_state_percent": {"Br 4p": 95, "La 5d": 2, "La 4f": 1, "the rest": 1}, "shares_of_the_lowest_empty_state_percent": {"La 4f": 58, "La 5d": 40, "the rest": 2}}, "ground_state": {"method": "r²SCAN+rVV10", "program": "our DFT code", "energy_above_hull_meV_per_atom": 97, "magnetic_order": "none"}, "notes_on_the_results": {"notes": ["Part of La 5d lies far down, among the s bands, which pull its lower mark down to −13.5 eV, and can pull its centre too, which comes out at −3.37 eV, so neither is given as a value.", "The highest energy at which Rb 4p holds most of the states is −10.07 eV, and the next band begins 6.70 eV above that."]}, "run_times": {"this_property": ["Our DFT code, r²SCAN+rVV10 single point with density of states (10 atoms, 80 k-points, 490-point k-mesh for the density of states): 24 s on 16 vCPUs (Intel Xeon)."]}}